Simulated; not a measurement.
{"series": "A free film of a compound in the phase polar orthorhombic (Pca2₁) with (100) faces, 6 layers of cations thick, at its crystal's own lattice, with 2 × (HF taken up) on each face of the cell", "what_changes": "the compound", "about": "These values are gathered from the members' own records, and the series may have further members that aren't given here. A pair of members is compared in the methods that have both. The methods disagree on it if two put it in opposite orders, each by more than any stated margin, and it's otherwise too close to tell if one is within that margin. Signs are counted likewise. A percentage is null where the mean size is within the margin. Agreement between methods doesn't show that they're right.", "quantities": [{"quantity": "the mean surface energy of its two faces, against free HF at 0 K, in J/m²", "methods_and_checks": ["Single points, in VASP unless another code is named, on r²SCAN+rVV10 structures that the learned potential PET-MAD searched, at 0 K with static nuclei. One-shot HSE06 is HSE06's energy and levels on r²SCAN+rVV10's orbitals, without self-consistency. It hasn't been checked against measurements. A search with twice the effort, from another seed, found a lower form, by over 0.02 J/m², in 3 of 34 films with an ending or moved ions that keep their phase. The largest gain was 0.09 J/m², or 8% of their mean surface energy. The records give the forms so found, but a film with no such start may have missed as much."], "members": [{"member": "HfO2", "note": "The bare film that its change counts from is only metastable, 0.06 J/m² over one that has left the phase, in r²SCAN+rVV10.", "r²SCAN+rVV10": -0.846, "r²SCAN": -0.945, "PBEsol": -0.831, "LDA": -1.076, "one-shot HSE06": -0.813, "HSE06": -0.817}, {"member": "ZrO2", "note": "The bare film that its change counts from is only metastable, 0.03 J/m² over one that has left the phase, in r²SCAN+rVV10.", "r²SCAN+rVV10": -0.821, "r²SCAN": -0.909, "PBEsol": -0.803, "LDA": -1.037, "one-shot HSE06": -0.792, "HSE06": -0.797}, {"member": "Hf0.5Zr0.5O2", "note": "The bare film that its change counts from is only metastable, 0.04 J/m² over one that has left the phase, in r²SCAN+rVV10.", "r²SCAN+rVV10": -0.834, "r²SCAN": -0.927, "PBEsol": -0.817, "LDA": -1.056, "one-shot HSE06": -0.802, "HSE06": -0.807}], "agreement": {"margin": 0.02, "all methods": {"on_each_member's_sign": {"agree": 3, "disagree": 0}, "on_each_pair's_order": {"agree": 0, "disagree": 0, "too_close_to_tell": 3}}, "r²SCAN against r²SCAN+rVV10": {"on_each_member's_sign": {"agree": 3, "disagree": 0}, "on_each_pair's_order": {"agree": 1, "disagree": 0, "too_close_to_tell": 2}, "mean_difference": -0.0933, "mean_absolute_difference_as_percent_of_the_mean_size": 11.2, "mean_absolute_difference_in_changes_between_members_as_percent_of_their_mean_size": null}, "PBEsol against r²SCAN+rVV10": {"on_each_member's_sign": {"agree": 3, "disagree": 0}, "on_each_pair's_order": {"agree": 1, "disagree": 0, "too_close_to_tell": 2}, "mean_difference": 0.0167, "mean_absolute_difference_as_percent_of_the_mean_size": 2.0, "mean_absolute_difference_in_changes_between_members_as_percent_of_their_mean_size": null}, "LDA against r²SCAN+rVV10": {"on_each_member's_sign": {"agree": 3, "disagree": 0}, "on_each_pair's_order": {"agree": 1, "disagree": 0, "too_close_to_tell": 2}, "mean_difference": -0.223, "mean_absolute_difference_as_percent_of_the_mean_size": 26.7, "mean_absolute_difference_in_changes_between_members_as_percent_of_their_mean_size": null}, "one-shot HSE06 against r²SCAN+rVV10": {"on_each_member's_sign": {"agree": 3, "disagree": 0}, "on_each_pair's_order": {"agree": 1, "disagree": 0, "too_close_to_tell": 2}, "mean_difference": 0.0313, "mean_absolute_difference_as_percent_of_the_mean_size": 3.8, "mean_absolute_difference_in_changes_between_members_as_percent_of_their_mean_size": null}, "HSE06 against r²SCAN+rVV10": {"on_each_member's_sign": {"agree": 3, "disagree": 0}, "on_each_pair's_order": {"agree": 0, "disagree": 0, "too_close_to_tell": 3}, "mean_difference": 0.0267, "mean_absolute_difference_as_percent_of_the_mean_size": 3.2, "mean_absolute_difference_in_changes_between_members_as_percent_of_their_mean_size": null}}}, {"quantity": "the film's energy over the compound's usual crystal, against free HF at 0 K, in meV per cation", "methods_and_checks": ["Single points, in VASP unless another code is named, on r²SCAN+rVV10 structures that the learned potential PET-MAD searched, at 0 K with static nuclei. One-shot HSE06 is HSE06's energy and levels on r²SCAN+rVV10's orbitals, without self-consistency. It hasn't been checked against measurements. A search with twice the effort, from another seed, found a lower form, by over 0.02 J/m², in 3 of 34 films with an ending or moved ions that keep their phase. The largest gain was 0.09 J/m², or 8% of their mean surface energy. The records give the forms so found, but a film with no such start may have missed as much."], "members": [{"member": "HfO2", "note": "The bare film that its change counts from is only metastable, 0.06 J/m² over one that has left the phase, in r²SCAN+rVV10.", "r²SCAN+rVV10": -177.5, "r²SCAN": -186.6, "PBEsol": -158.5, "LDA": -234.3, "one-shot HSE06": -141.7, "HSE06": -142.3}, {"member": "ZrO2", "note": "The bare film that its change counts from is only metastable, 0.03 J/m² over one that has left the phase, in r²SCAN+rVV10.", "r²SCAN+rVV10": -185.0, "r²SCAN": -193.3, "PBEsol": -162.7, "LDA": -237.5, "one-shot HSE06": -149.6, "HSE06": -150.6}, {"member": "Hf0.5Zr0.5O2", "note": "The bare film that its change counts from is only metastable, 0.04 J/m² over one that has left the phase, in r²SCAN+rVV10.", "r²SCAN+rVV10": -182.4, "r²SCAN": -191.2, "PBEsol": -161.5, "LDA": -236.8, "one-shot HSE06": -146.6, "HSE06": -147.5}], "agreement": {"margin": 3.0, "all methods": {"on_each_member's_sign": {"agree": 3, "disagree": 0}, "on_each_pair's_order": {"agree": 1, "disagree": 0, "too_close_to_tell": 2}}, "r²SCAN against r²SCAN+rVV10": {"on_each_member's_sign": {"agree": 3, "disagree": 0}, "on_each_pair's_order": {"agree": 2, "disagree": 0, "too_close_to_tell": 1}, "mean_difference": -8.73, "mean_absolute_difference_as_percent_of_the_mean_size": 4.8, "mean_absolute_difference_in_changes_between_members_as_percent_of_their_mean_size": 10.7}, "PBEsol against r²SCAN+rVV10": {"on_each_member's_sign": {"agree": 3, "disagree": 0}, "on_each_pair's_order": {"agree": 1, "disagree": 0, "too_close_to_tell": 2}, "mean_difference": 20.7, "mean_absolute_difference_as_percent_of_the_mean_size": 11.4, "mean_absolute_difference_in_changes_between_members_as_percent_of_their_mean_size": 44.0}, "LDA against r²SCAN+rVV10": {"on_each_member's_sign": {"agree": 3, "disagree": 0}, "on_each_pair's_order": {"agree": 1, "disagree": 0, "too_close_to_tell": 2}, "mean_difference": -54.6, "mean_absolute_difference_as_percent_of_the_mean_size": 30.0, "mean_absolute_difference_in_changes_between_members_as_percent_of_their_mean_size": 57.3}, "one-shot HSE06 against r²SCAN+rVV10": {"on_each_member's_sign": {"agree": 3, "disagree": 0}, "on_each_pair's_order": {"agree": 2, "disagree": 0, "too_close_to_tell": 1}, "mean_difference": 35.7, "mean_absolute_difference_as_percent_of_the_mean_size": 19.6, "mean_absolute_difference_in_changes_between_members_as_percent_of_their_mean_size": 5.3}, "HSE06 against r²SCAN+rVV10": {"on_each_member's_sign": {"agree": 3, "disagree": 0}, "on_each_pair's_order": {"agree": 2, "disagree": 0, "too_close_to_tell": 1}, "mean_difference": 34.8, "mean_absolute_difference_as_percent_of_the_mean_size": 19.2, "mean_absolute_difference_in_changes_between_members_as_percent_of_their_mean_size": 10.7}}}, {"quantity": "the film's gap, in eV", "methods_and_checks": ["Single points, in VASP unless another code is named, on r²SCAN+rVV10 structures that the learned potential PET-MAD searched, at 0 K with static nuclei. One-shot HSE06 is HSE06's energy and levels on r²SCAN+rVV10's orbitals, without self-consistency. The crystals' ionisation energies in HSE06, one-shot or self-consistent, against 9 from photoemission on oxides and GaN: 7% off on average (our mark is 10%), and 3 are too large in size; the changes between them are 71% off (mark 50%), and 24 of 27 go the right way. This missed our marks. A search with twice the effort, from another seed, found a lower form, by over 0.02 J/m², in 3 of 34 films with an ending or moved ions that keep their phase. The largest gain was 0.09 J/m², or 8% of their mean surface energy. The records give the forms so found, but a film with no such start may have missed as much. With hydrogen on the faces, the levels depend on which of several nearly tied arrangements is lowest. In 33 of our first 94 watered films with several forms, those within 0.1 eV of each other differed by over 0.5 eV in the vacuum's step, and by up to 1.9 eV, or 30% of an ionisation energy. One-shot gaps are wider than self-consistent ones by 10% in TiO2, 32% in CeO2, and within 5% of them in our other compounds that had both."], "members": [{"member": "HfO2", "note": "The bare film that its change counts from is only metastable, 0.06 J/m² over one that has left the phase, in r²SCAN+rVV10.", "r²SCAN+rVV10": 5.03, "one-shot HSE06": 6.29, "HSE06": 6.2}, {"member": "ZrO2", "note": "The bare film that its change counts from is only metastable, 0.03 J/m² over one that has left the phase, in r²SCAN+rVV10.", "r²SCAN+rVV10": 4.48, "one-shot HSE06": 5.7, "HSE06": 5.61}, {"member": "Hf0.5Zr0.5O2", "note": "The bare film that its change counts from is only metastable, 0.04 J/m² over one that has left the phase, in r²SCAN+rVV10.", "r²SCAN+rVV10": 4.5, "one-shot HSE06": 5.73, "HSE06": 5.64}], "agreement": {"margin": 0.05, "all methods": {"on_each_member's_sign": {"agree": 3, "disagree": 0}, "on_each_pair's_order": {"agree": 2, "disagree": 0, "too_close_to_tell": 1}}, "one-shot HSE06 against r²SCAN+rVV10": {"on_each_member's_sign": {"agree": 3, "disagree": 0}, "on_each_pair's_order": {"agree": 2, "disagree": 0, "too_close_to_tell": 1}, "mean_difference": 1.24, "mean_absolute_difference_as_percent_of_the_mean_size": 26.5, "mean_absolute_difference_in_changes_between_members_as_percent_of_their_mean_size": 7.3}, "HSE06 against r²SCAN+rVV10": {"on_each_member's_sign": {"agree": 3, "disagree": 0}, "on_each_pair's_order": {"agree": 2, "disagree": 0, "too_close_to_tell": 1}, "mean_difference": 1.15, "mean_absolute_difference_as_percent_of_the_mean_size": 24.6, "mean_absolute_difference_in_changes_between_members_as_percent_of_their_mean_size": 7.3}}}, {"quantity": "the crystal's ionisation energy through the film's faces, as their mean, in eV", "methods_and_checks": ["Single points, in VASP unless another code is named, on r²SCAN+rVV10 structures that the learned potential PET-MAD searched, at 0 K with static nuclei. One-shot HSE06 is HSE06's energy and levels on r²SCAN+rVV10's orbitals, without self-consistency. The crystals' ionisation energies in HSE06, one-shot or self-consistent, against 9 from photoemission on oxides and GaN: 7% off on average (our mark is 10%), and 3 are too large in size; the changes between them are 71% off (mark 50%), and 24 of 27 go the right way. This missed our marks. A search with twice the effort, from another seed, found a lower form, by over 0.02 J/m², in 3 of 34 films with an ending or moved ions that keep their phase. The largest gain was 0.09 J/m², or 8% of their mean surface energy. The records give the forms so found, but a film with no such start may have missed as much. With hydrogen on the faces, the levels depend on which of several nearly tied arrangements is lowest. In 33 of our first 94 watered films with several forms, those within 0.1 eV of each other differed by over 0.5 eV in the vacuum's step, and by up to 1.9 eV, or 30% of an ionisation energy. One-shot gaps are wider than self-consistent ones by 10% in TiO2, 32% in CeO2, and within 5% of them in our other compounds that had both."], "members": [{"member": "HfO2", "note": "The bare film that its change counts from is only metastable, 0.06 J/m² over one that has left the phase, in r²SCAN+rVV10.", "r²SCAN+rVV10": 7.59, "one-shot HSE06": 8.34, "HSE06": 8.4}, {"member": "ZrO2", "note": "The bare film that its change counts from is only metastable, 0.03 J/m² over one that has left the phase, in r²SCAN+rVV10.", "r²SCAN+rVV10": 7.61, "one-shot HSE06": 8.36, "HSE06": 8.42}, {"member": "Hf0.5Zr0.5O2", "note": "The bare film that its change counts from is only metastable, 0.04 J/m² over one that has left the phase, in r²SCAN+rVV10.", "r²SCAN+rVV10": 7.59, "one-shot HSE06": 8.34, "HSE06": 8.4}], "agreement": {"margin": 0.05, "all methods": {"on_each_member's_sign": {"agree": 3, "disagree": 0}, "on_each_pair's_order": {"agree": 0, "disagree": 0, "too_close_to_tell": 3}}, "one-shot HSE06 against r²SCAN+rVV10": {"on_each_member's_sign": {"agree": 3, "disagree": 0}, "on_each_pair's_order": {"agree": 0, "disagree": 0, "too_close_to_tell": 3}, "mean_difference": 0.75, "mean_absolute_difference_as_percent_of_the_mean_size": 9.9, "mean_absolute_difference_in_changes_between_members_as_percent_of_their_mean_size": null}, "HSE06 against r²SCAN+rVV10": {"on_each_member's_sign": {"agree": 3, "disagree": 0}, "on_each_pair's_order": {"agree": 0, "disagree": 0, "too_close_to_tell": 3}, "mean_difference": 0.81, "mean_absolute_difference_as_percent_of_the_mean_size": 10.7, "mean_absolute_difference_in_changes_between_members_as_percent_of_their_mean_size": null}}}, {"quantity": "the energy of the change from the bare film, against free HF at 0 K, in eV for each (HF taken up)", "methods_and_checks": ["Single points, in VASP unless another code is named, on r²SCAN+rVV10 structures that the learned potential PET-MAD searched, at 0 K with static nuclei. One-shot HSE06 is HSE06's energy and levels on r²SCAN+rVV10's orbitals, without self-consistency. It hasn't been checked against measurements. A search with twice the effort, from another seed, found a lower form, by over 0.02 J/m², in 3 of 34 films with an ending or moved ions that keep their phase. The largest gain was 0.09 J/m², or 8% of their mean surface energy. The records give the forms so found, but a film with no such start may have missed as much."], "members": [{"member": "HfO2", "note": "The bare film that its change counts from is only metastable, 0.06 J/m² over one that has left the phase, in r²SCAN+rVV10.", "r²SCAN+rVV10": -2.233, "r²SCAN": -2.087, "PBEsol": -1.943, "LDA": -2.356, "one-shot HSE06": -1.848, "HSE06": -1.846}, {"member": "ZrO2", "note": "The bare film that its change counts from is only metastable, 0.03 J/m² over one that has left the phase, in r²SCAN+rVV10.", "r²SCAN+rVV10": -2.078, "r²SCAN": -1.939, "PBEsol": -1.815, "LDA": -2.228, "one-shot HSE06": -1.738, "HSE06": -1.743}, {"member": "Hf0.5Zr0.5O2", "note": "The bare film that its change counts from is only metastable, 0.04 J/m² over one that has left the phase, in r²SCAN+rVV10.", "r²SCAN+rVV10": -2.155, "r²SCAN": -2.012, "PBEsol": -1.879, "LDA": -2.29, "one-shot HSE06": -1.793, "HSE06": -1.795}], "agreement": {"margin": 0.03, "all methods": {"on_each_member's_sign": {"agree": 3, "disagree": 0}, "on_each_pair's_order": {"agree": 3, "disagree": 0}}, "r²SCAN against r²SCAN+rVV10": {"on_each_member's_sign": {"agree": 3, "disagree": 0}, "on_each_pair's_order": {"agree": 3, "disagree": 0}, "mean_difference": 0.143, "mean_absolute_difference_as_percent_of_the_mean_size": 6.6, "mean_absolute_difference_in_changes_between_members_as_percent_of_their_mean_size": 4.5}, "PBEsol against r²SCAN+rVV10": {"on_each_member's_sign": {"agree": 3, "disagree": 0}, "on_each_pair's_order": {"agree": 3, "disagree": 0}, "mean_difference": 0.276, "mean_absolute_difference_as_percent_of_the_mean_size": 12.8, "mean_absolute_difference_in_changes_between_members_as_percent_of_their_mean_size": 17.4}, "LDA against r²SCAN+rVV10": {"on_each_member's_sign": {"agree": 3, "disagree": 0}, "on_each_pair's_order": {"agree": 3, "disagree": 0}, "mean_difference": -0.136, "mean_absolute_difference_as_percent_of_the_mean_size": 6.3, "mean_absolute_difference_in_changes_between_members_as_percent_of_their_mean_size": 17.4}, "one-shot HSE06 against r²SCAN+rVV10": {"on_each_member's_sign": {"agree": 3, "disagree": 0}, "on_each_pair's_order": {"agree": 3, "disagree": 0}, "mean_difference": 0.362, "mean_absolute_difference_as_percent_of_the_mean_size": 16.8, "mean_absolute_difference_in_changes_between_members_as_percent_of_their_mean_size": 29.0}, "HSE06 against r²SCAN+rVV10": {"on_each_member's_sign": {"agree": 3, "disagree": 0}, "on_each_pair's_order": {"agree": 3, "disagree": 0}, "mean_difference": 0.361, "mean_absolute_difference_as_percent_of_the_mean_size": 16.7, "mean_absolute_difference_in_changes_between_members_as_percent_of_their_mean_size": 33.5}}}, {"quantity": "the mean surface stress, in N/m", "methods_and_checks": ["Single points, in VASP unless another code is named, on r²SCAN+rVV10 structures that the learned potential PET-MAD searched, at 0 K with static nuclei. One-shot HSE06 is HSE06's energy and levels on r²SCAN+rVV10's orbitals, without self-consistency. It hasn't been checked against measurements. A search with twice the effort, from another seed, found a lower form, by over 0.02 J/m², in 3 of 34 films with an ending or moved ions that keep their phase. The largest gain was 0.09 J/m², or 8% of their mean surface energy. The records give the forms so found, but a film with no such start may have missed as much."], "members": [{"member": "HfO2", "note": "The bare film that its change counts from is only metastable, 0.06 J/m² over one that has left the phase, in r²SCAN+rVV10.", "r²SCAN+rVV10": -0.93}, {"member": "ZrO2", "note": "The bare film that its change counts from is only metastable, 0.03 J/m² over one that has left the phase, in r²SCAN+rVV10.", "r²SCAN+rVV10": -0.8}, {"member": "Hf0.5Zr0.5O2", "note": "The bare film that its change counts from is only metastable, 0.04 J/m² over one that has left the phase, in r²SCAN+rVV10.", "r²SCAN+rVV10": -0.86}]}, {"quantity": "the polar shift in the film's middle, as a percentage of the crystal's", "methods_and_checks": ["Single points, in VASP unless another code is named, on r²SCAN+rVV10 structures that the learned potential PET-MAD searched, at 0 K with static nuclei. One-shot HSE06 is HSE06's energy and levels on r²SCAN+rVV10's orbitals, without self-consistency. It hasn't been checked against measurements. A search with twice the effort, from another seed, found a lower form, by over 0.02 J/m², in 3 of 34 films with an ending or moved ions that keep their phase. The largest gain was 0.09 J/m², or 8% of their mean surface energy. The records give the forms so found, but a film with no such start may have missed as much. With hydrogen on the faces, the levels depend on which of several nearly tied arrangements is lowest. In 33 of our first 94 watered films with several forms, those within 0.1 eV of each other differed by over 0.5 eV in the vacuum's step, and by up to 1.9 eV, or 30% of an ionisation energy."], "members": [{"member": "HfO2", "note": "The bare film that its change counts from is only metastable, 0.06 J/m² over one that has left the phase, in r²SCAN+rVV10.", "r²SCAN+rVV10": 100.0}, {"member": "ZrO2", "note": "The bare film that its change counts from is only metastable, 0.03 J/m² over one that has left the phase, in r²SCAN+rVV10.", "r²SCAN+rVV10": 101.0}, {"member": "Hf0.5Zr0.5O2", "note": "The bare film that its change counts from is only metastable, 0.04 J/m² over one that has left the phase, in r²SCAN+rVV10.", "r²SCAN+rVV10": 100.0}]}]}